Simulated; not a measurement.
{"formula": "Ba4ZrTi3O12", "space_group": "I4mm", "property": "piezoelectric response", "method": {"name": "r²SCAN, from the Berry phases and stresses of strained cells, the Born charges and the vibrations at Γ, at 0 K", "program": "dft", "known_error": "In our tests of r²SCAN on three crystals like wurtzite, d₃₃ was 2 to 20% from the measured one, and a soft crystal's coefficients, or those whose electrons' and atoms' parts largely cancel, can be much further off."}, "notes": ["The remaining notes are on the crystal's structure and ground state.", "The gap in r²SCAN is typically 20 to 30% too narrow, by our tests."], "structure": {"cell": {"a": 8.073, "c": 8.209}, "sites": [["Ba", "8c", 0.2493, 0.2493, 0], ["Zr", "2a", 0, 0, 0.2525], ["Ti", "2a", 0, 0, 0.7505], ["Ti", "4b", 0, 0.5, 0.2376], ["O", "2a", 0, 0, -0.0004], ["O", "2a", 0, 0, 0.5147], ["O", "4b", 0, 0.5, 0.0163], ["O", "8d", 0.2496, 0, 0.7561], ["O", "8d", 0.2585, 0, 0.2594]], "relaxed_in": "r²SCAN", "starting_structure": "an ordered model of a disordered alloy, made by putting other elements into a structure from the Materials Project or the Crystallography Open Database and relaxing it with the learned potential PET-OMat"}, "values": {"largest_longitudinal_e_C_per_m2": null, "largest_longitudinal_d_pC_per_N": null, "largest_shear_d_pC_per_N": null, "size_of_hydrostatic_d_pC_per_N": null, "largest_longitudinal_g_mV_m_per_N": null, "largest_thickness_coupling_k2_percent": null, "largest_shear_thickness_coupling_k2_percent": null, "largest_clamped_film_e31f_C_per_m2": null, "largest_harvesting_figure_GPa": null, "e_C_per_m2": null, "d_pC_per_N": null}, "ground_state": {"method": "r²SCAN", "program": "dft", "energy_above_hull_meV_per_atom": 7, "magnetic_order": "none"}, "notes_on_the_results": {"notes": ["No reliable coefficients were found. A vibration at Γ is imaginary, at 235i cm⁻¹, so in r²SCAN the crystal would distort, unless zero-point motion or heat holds it. The response to a strain is given only at a minimum. That vibration's kinetic energy is 58% Ti and 42% O. Moving the atoms along the vibration at 235i cm⁻¹ would lower the space group to Cm, or further, depending on how its components are combined."]}, "run_times": {"this_property": ["r²SCAN DFPT Γ-point phonons, permittivity and Born charges with their ground state (20 atoms, 4×4×4 k-mesh, 4×4×4 k-mesh for the density and further k-points of its own for the field's response): 51 s on 16 vCPUs (AMD EPYC)."]}}